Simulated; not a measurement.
{"formula": "Ni2P", "space_group": "P-62m", "property": "an error bar on a formation energy", "method": {"name": "BEEF-vdW's ensemble, starting from the crystal as relaxed in r²SCAN", "program": "VASP 6.6.1", "settings": {"compare": "elements"}, "run_in": "BEEF-vdW", "as_run": ["Energies in BEEF-vdW, by VASP. Each spread is one standard deviation over its ensemble of functionals, with the structures and densities held.", "The crystal was relaxed again in BEEF-vdW, without spin, as its ground state had no moments, and its volume grew by 3.9%."], "by_quantity": ["formation energy: BEEF-vdW, with its ensemble's spread"], "in_general": "The crystal, its elements and competing phases are relaxed in BEEF-vdW, which has an ensemble of variants (Wellendorff et al., 2012). All variants are GGAs with the same dispersion, so their spread misses shared errors. Of our 124 nonmagnetic compounds, 65% had a measured enthalpy within one spread. BEEF-vdW's formation enthalpies averaged 0.18 eV per atom too shallow for insulators, 0.12 for carbides, nitrides and borides, and about right for intermetallics. VASP gives the energies, their parts, forces and stresses, and ASE makes the ensemble's members from the parts. Our own scripts step the structures to their minima, take differences between phases, and work out the members' spread and shares."}, "notes": ["Energies in BEEF-vdW, by VASP. Each spread is one standard deviation over its ensemble of functionals, with the structures and densities held.", "It wasn't set against any competing phase."], "values": {"formation_energy_in_BEEF-vdW_in_eV_per_atom": -0.441, "spread_of_the_formation_energy_over_BEEF-vdW's_ensemble_in_eV_per_atom": 0.135}, "structure": {"cell": {"a": 5.809, "c": 3.353}, "sites": [["Ni", "3f", 0.4009, 0, 0], ["Ni", "3g", 0.7412, 0, 0.5], ["P", "1a", 0, 0, 0], ["P", "2d", "1/3", "2/3", 0.5]], "relaxed_in": "r²SCAN", "starting_structure": "a measured one from the Crystallography Open Database"}, "notes_on_the_results": {"notes": ["The crystal was relaxed again in BEEF-vdW, without spin, as its ground state had no moments, and its volume grew by 3.9%.", "Formation energy: −0.441 eV per atom, with a spread of 0.135, from ferromagnetic fcc Ni (space group Fm-3m) and black P (space group Cmce; measured enthalpies usually start from red P or else from white P, which lies higher)."], "on_the_method": {"uncertainty_of_the_calculation": {"formation energy": "0.14 eV per atom"}}}, "run_times": {"this_calculation": ["VASP, BEEF-vdW single point, 2 runs (9 atoms): 34 s (96 k-points, light settings) and 76 s (588 k-points) on 16 vCPUs (AMD EPYC).", "The learned potential PET-OMat, finite-difference Hessian to precondition DFT's relaxation, 2 runs (9 atoms): 8 to 10 s each on 4 vCPUs (AMD EPYC).", "VASP, BEEF-vdW relaxation, 2 runs (9 atoms): 2.9 min (225 k-points, 4 steps) and 3.4 min (588 k-points, 3 steps) on 16 vCPUs (AMD EPYC).", "VASP, BEEF-vdW single point with its error ensemble, 3 runs: from 27 s (4 atoms, 216 k-points) to 1.8 min (9 atoms, 588 k-points) on 16 vCPUs (AMD EPYC), summing to 2.9 min.", "Together these used 3.0 vCPU-hours."]}}